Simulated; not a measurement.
{"formula": "BaSc2Te4", "space_group": "Pnma", "property": "point defect", "of": {"defect": "Ba vacancy"}, "method": {"name": "HSE06 supercell at one k-point, with the atoms held where r²SCAN+rVV10 left them after a search in PBEsol, and corrected for its size", "program": "VASP 6.6.1, with our DFT code for the band gap and the permittivities, and pydefect 0.10.1 for the correction"}, "notes": ["Charges from +2 to −2 were calculated, in a supercell of 84 atoms whose images lie 12.9 Å apart. There, at one mean-value k-point, away from Γ, VASP relaxed 30 defect structures with PBEsol, and then, with r²SCAN+rVV10, the best at each charge that the defect held. A relaxation stops, often at its first step in the second functional, once it is predicted to gain under 4 meV more in the first or 8 meV in the second, and that gain is counted. One that runs out of steps may have up to 50 meV left. The size correction (after Kumagai and Oba) uses a static permittivity of 16 to 20 by axis.", "At a charge of 0 or above, the vacancy's holes can bond the anions around it in many ways. So further starting structures brought those anions together, or moved one towards the empty site. The most promising new structures, if any, were also relaxed in r²SCAN+rVV10, and count where it finds them clearly lower. A still lower one isn't ruled out.", "A shallow level's depth isn't the hybrid's own, since the model takes its mass and permittivity from the study in r²SCAN.", "The remaining notes are on the crystal's structure and ground state.", "Without spin–orbit coupling, a narrow gap in r²SCAN+rVV10 of a compound of Sb, Te, Hg or Tl can be too wide as well as too narrow.", "With spin–orbit coupling a gap in r²SCAN+rVV10 is usually too narrow, so it needn't be nearer the real one than the gap without."], "caution": "Some of these results are doubtful; see the notes after them.", "values": {"host_band_gap_eV": 1.04, "stable_charges": [0, -1, -2], "transition_levels": [{"charges": "0/-1", "above_valence_band_eV": 0.02, "below_conduction_band_eV": 1.02, "kind": "shallow acceptor"}, {"charges": "-1/-2", "above_valence_band_eV": 0.08, "below_conduction_band_eV": 0.96, "kind": "shallow acceptor"}]}, "structure": {"cell": {"a": 13.349, "b": 4.284, "c": 15.595}, "sites": [["Ba", "4c", 0.2374, 0.25, 0.1718], ["Sc", "4c", 0.0561, 0.25, 0.3904], ["Sc", "4c", 0.0804, 0.25, 0.9035], ["Te", "4c", 0.0882, 0.25, 0.5738], ["Te", "4c", 0.297, 0.25, 0.8502], ["Te", "4c", 0.3781, 0.25, 0.5264], ["Te", "4c", 0.4716, 0.25, 0.2845]], "relaxed_in": "r²SCAN+rVV10", "starting_structure": "a calculated one from the Materials Project"}, "ground_state": {"method": "r²SCAN+rVV10", "program": "our DFT code", "energy_above_hull_meV_per_atom": 0, "magnetic_order": "none"}, "notes_on_the_results": {"notes": ["VASP then ran HSE06 on three of the defect's structures and on the perfect cell, with the atoms held. Those are the states that were stable in r²SCAN or might become so, and the hybrid hasn't tested any other charge. The valence-band top is the perfect cell's highest level, moved by r²SCAN's step from its k-point to the true top, and the gap of 1.0 eV is HSE06's by our DFT code. These values leave out spin–orbit coupling, which narrows the ground state's gap by 0.22 eV.", "As the Fermi level rises through the gap, the defect's charge goes from 0 to −1, then −2. (0/−1) is shallow: no deeper state of its hole was found, and a hydrogen-like model with a calculated band mass of 0.45 free-electron masses binds it by roughly 0.019 eV. (−1/−2) is shallow: no deeper state of its hole was found, and a hydrogen-like model with a calculated band mass of 0.45 free-electron masses binds it by roughly 0.076 eV. No positive state was found to be stable in the gap.", "Counting from the valence-band top, the study from r²SCAN+rVV10's energies, in the same gap, has (0/−1) shallow, about 0.019 eV from the valence-band top by a hydrogen-like model; (−1/−2) shallow, about 0.076 eV from the valence-band top by a hydrogen-like model.", "At a charge of −2, its 8 nearest Te (at first 3.48 to 3.61 Å away) move by under 0.05 Å on average, and its nearest Sc (at first 4.18 Å away) moves about 0.1 Å inwards.", "In HSE06 some of the charge is in a band at a charge of −1, so that state is left out.", "These further numbers aren't settled. A state at a charge of −1 isn't counted, since some of the charge is in a band. If it is counted, then by HSE06's own states, at 0, −1 and −2, (−1/−2) lies 0.04 eV above the valence-band top. The energy of so spread a hole depends on the cell. At its one k-point, the perfect crystal's highest filled level lies 0.23 eV below the valence-band top, and the hole gains up to 0.05 eV by exchange with itself.", "The remaining notes are on the crystal's structure and ground state.", "The ground state's band edges weren't searched for again with spin–orbit coupling, so its gap with that may be too wide."], "on_the_method": {"known_error": "This sort of defect wasn't checked systematically, but donors' levels deeper than 0.1 eV were 0.3 eV from measured ones on average, and anion vacancies' 0.5 eV."}}, "run_times": {"this_property": ["Our DFT code, r²SCAN single point, 2 runs (28 atoms): 23 s (12 k-points) and 91 s (60 k-points) on 4 vCPUs (Intel Xeon).", "Our DFT code, r²SCAN single point with band energies (28 atoms, 24 k-points, bands at 63 k-points): 4 s on one H100 GPU.", "Our DFT code, r²SCAN single point with band energies (28 atoms, 24 k-points, bands at 4 k-points): 67 s on 4 vCPUs (Intel Xeon Platinum 8375C).", "Our DFT code, HSE06 single point with band energies (28 atoms, 10 k-points, bands at 1 k-point): 4.8 min on 32 vCPUs (AMD EPYC).", "Our DFT code, r²SCAN single point with band energies (28 atoms, 24 k-points, bands at 4 k-points): 16 s on 16 vCPUs (AMD EPYC).", "Our DFT code, r²SCAN DFPT Γ-point phonons, permittivity and Born charges with their ground state (28 atoms, 60 k-points, further k-points of its own for the field's response): 9.6 min on 16 vCPUs (AMD EPYC).", "pydefect, finite-size charge corrections, 20 runs: 2 to 4 s each on 4 vCPUs, summing to 46 s.", "Its runs, timed or not, include those on the perfect crystal, and the semilocal search for the defect's structures."]}}